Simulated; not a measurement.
{"formula": "Ge2ON2", "space_group": "Cmc2_1", "property": "point defect", "of": {"defect": "C on O's site"}, "method": {"name": "r²SCAN supercell at one k-point, searched from several starting structures in PBEsol, relaxed in VASP, given its energies by single points in our DFT code, corrected for its size, and set against HSE06's band edges", "program": "VASP 6.6.1 for the supercells' structures, with our DFT code for their energies, our DFT code for the band edges and the permittivity, and pydefect 0.10.1 for the correction", "known_error": "Twenty-four acceptors' levels were 0.26 eV from measured ones on average, and mostly too deep; formation energies were 0.5 eV off for Schottky and Frenkel pairs, nearly all in halides, and a like calculation of neutral oxygen vacancies was 0.8 eV off. All those tests but the oxygen vacancies' had VASP's energies for the supercells, and not our DFT code's. The cells weren't relaxed again in our DFT code, which would usually change the energies only slightly. A capture's relaxation and emission peak are more sensitive to that."}, "notes": ["Charges from +4 to −2 were calculated, in a supercell of 60 atoms whose images lie 9.8 Å apart. There, at one mean-value k-point, away from Γ, VASP relaxed 22 defect structures with PBEsol, and then, with r²SCAN, the best at each charge that the defect held. A relaxation stops, often at its first step in the second functional, once it is predicted to gain under 4 meV more in the first or 8 meV in the second, and that gain is counted. One that runs out of steps may have up to 50 meV left. The size correction (after Kumagai and Oba) uses a static permittivity of 6.6 to 7.6 by axis.", "The remaining notes are on the crystal's structure and ground state.", "The gap in r²SCAN is typically 20 to 30% too narrow, by our tests."], "caution": "Some of these results are doubtful; see the notes after them.", "structure": {"cell": {"a": 9.33, "b": 5.775, "c": 5.124}, "sites": [["Ge", "8b", 0.1751, 0.1542, 0], ["O", "4a", 0, 0.2404, 0.0817], ["N", "8b", 0.2083, 0.1283, 0.6508]], "relaxed_in": "r²SCAN", "starting_structure": "a measured one from the Crystallography Open Database"}, "values": {"host_band_gap_eV": 4.43, "stable_charges": null, "transition_levels": [{"charges": "+4/+3", "above_valence_band_eV": 0.14, "below_conduction_band_eV": 4.29}, {"charges": "+3/+2", "above_valence_band_eV": 0.53, "below_conduction_band_eV": 3.9}, {"charges": "+2/0", "above_valence_band_eV": null, "below_conduction_band_eV": null}, {"charges": "0/-1", "above_valence_band_eV": 3.7, "below_conduction_band_eV": 0.73}], "formation_energy_with_fermi_level_at_valence_band_top_eV": {"+4": null, "+3": 0.36, "+2": null, "+1": 2.27, "0": 3.5, "-1": 7.2, "-2": 11.99}, "formation_energy_with_fermi_level_in_mid_gap_eV": 3.5, "growth_for_these_energies": {"chemical_potentials_from_elements_at_0_K_eV": {"C": 0.0, "O": -2.73}, "in_equilibrium_with": ["elemental C", "elemental Ge", "solid Ge₃N₄ from the Materials Project", "solid GeO₂ from the Materials Project"]}, "unpaired_electrons": {"+4": null, "+3": 1, "+2": null, "0": 0, "-1": 1}}, "ground_state": {"method": "r²SCAN", "program": "our DFT code", "energy_above_hull_meV_per_atom": 4, "magnetic_order": "none"}, "notes_on_the_results": {"notes": ["Aligned by the mean electrostatic potential, HSE06's valence-band top lies 0.64 eV below r²SCAN's, and its conduction-band bottom 0.34 eV above r²SCAN's, whose gap is 3.45 eV with the supercell's settings. Unless it is said below, a deep level stays put while those edges move, so its depth changes by that edge's shift.", "The formation energies and levels are from single points in our DFT code with r²SCAN, at the same k-point, on the structures that VASP relaxed: the perfect cell's and the defect's at charges of +4, +3, +2, +1, 0, −1 and −2. The elements' energies are our DFT code's too, as the chemical potentials are. The structures, the spins, the orbitals that decide which states count and the relaxation that follows a capture are VASP's. So are r²SCAN's own gap and band edges above, and the energy by which the perfect crystal traps a carrier, which therefore compares only roughly with the energies here.", "A charge between +2 and 0 may be stable too.", "At a charge of −1, with one unpaired electron and 82% of the atoms' spin on one O and one C, it has 1 O at 1.31 Å and 2 Ge at 1.92 Å, where O had 2 Ge at 1.76 Å, and lies 0.3 Å off the site, and one O atom has moved 2.3 Å towards the defect's site. At a charge of 0, it has 1 O at 1.22 Å, where O had 2 Ge at 1.76 Å (of which 2 Ge are now 1.99 Å away), and one O atom has moved 2.5 Å towards the defect's site. At a charge of +2, it has 1 O at 1.22 Å, where O had 2 Ge at 1.76 Å (of which 2 Ge are now 1.99 Å away), and lies 0.3 Å off the site, and one O atom has moved 2.3 Å towards the defect's site. At a charge of +3, with one unpaired electron, it has 1 O at 1.18 Å, where O had 2 Ge at 1.76 Å (of which 2 Ge are now 2.11 Å away), and lies 0.3 Å off the site, and one O atom has moved 2.4 Å towards the defect's site. At a charge of +4, it has 1 O at 1.14 Å, where O had 2 Ge at 1.76 Å (of which 2 Ge are now 2.75 Å away), and lies 1.0 Å off the site, and one O atom has moved 1.8 Å towards the defect's site.", "At a charge of −2 it or the atoms near it can rearrange, but the best such structure that was found misses being stable by 0.35 eV where it comes nearest: it has 1 O at 1.34 Å, where O had 2 Ge at 1.76 Å (of which 2 Ge are now 1.98 Å away), and lies 0.8 Å off the site, and one O atom has moved 2.1 Å towards the defect's site.", "By these energies the crystal can't form from N₂ and O₂ at 1000 K and 1 bar (−1.03 eV for N and −1.10 eV for O), so, of the growths that its competing phases allow, the one that needs the least of those gases is taken, whether or not it is the best. These energies put the crystal 4 meV per atom above its competing phases of other formulas, which is within the functional's error, so it is taken as level with them, which narrows the chemical potentials' range or fixes them.", "That near the valence-band top, and at so high a charge, (+4/+3) may not lie in the gap at all, given the error of the correction for the cell's size. Not every starting structure settled in the search for a distortion that traps a hole at a charge of −2, so a lower state at a charge of −1 may have been missed.", "These further numbers aren't settled. At a charge of −1 the search for a trapped hole found one that is bound by 4.35 eV, but its level reached the gap's other edge, where this method can't follow it.", "The size correction reaches 3.8 eV, so the energy at a charge of +4 and +3 is less sure. The level (+4/+3) lies inside r²SCAN's own valence band, and would leave the gap if it moved with that edge to HSE06's. The level (+3/+2) lies inside r²SCAN's own valence band, and would leave the gap if it moved with that edge to HSE06's. By this method, the last hole at a charge of +4 and +3 is bound hardly more deeply, if at all, than one that traps itself in the perfect crystal, which gains 0.40 eV with its self-interaction avoided. So it may belong or pass to the host, and those charges may not be stable. No charge more positive than +4 was calculated, though it may reach one, so a level may be missing, and the formation energy too high. Only the nearest neighbours are listed, so longer bonds may be left out. HSE06 often makes so wide a gap too narrow, by a few tenths of an eV or, in the widest, by over 2 eV, so levels may lie further from one edge or both than is given, and one just inside the true gap may be missed. The edges' error also passes into the formation energies of charged states, and of those with a shallow or localised carrier.", "With two or more holes, this defect may have a lower structure than the search found, since the atoms around it can then bond or move in more ways than were tried. So the values that this is likeliest to change aren't given, and the others are for the structures that were found.", "The remaining notes are on the crystal's structure and ground state.", "Only estimates put some other structures of this formula higher, so one may still be lower. They rest partly on a stored DFT result in VASP's r²SCAN, shifted by a fit to the scale of our DFT code's r²SCAN, and partly on structures that a learned potential relaxed, and DFT didn't."]}, "run_times": {"this_property": ["Our DFT code, r²SCAN single point, 9 runs: from 11 s (10 atoms, 72 k-points) to 52 s (60 atoms, 1 k-point, spin-polarised, charged cell) on 4 vCPUs, summing to 5.3 min.", "Our DFT code, HSE06 single point with band energies (10 atoms, 48 k-points, bands at 2 k-points): 41 s on 16 vCPUs (AMD EPYC).", "Our DFT code, r²SCAN single point with band energies (10 atoms, 180 k-points, bands at 4 k-points): 15 s on 4 vCPUs (AMD EPYC).", "Our DFT code, r²SCAN DFPT Γ-point phonons, permittivity and Born charges with their ground state (10 atoms, 72 k-points, further k-points of its own for the field's response): 11 s on 16 vCPUs (AMD EPYC).", "pydefect, finite-size charge corrections, 34 runs: 1 to 3 s each on 4 vCPUs, summing to 75 s.", "Its runs, timed or not, include those on the perfect crystal, and any on an element, but not those behind its hull of competing phases."]}}